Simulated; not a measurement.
{"formula": "ZrPdPb", "space_group": "F-43m", "property": "band gap", "method": {"name": "HSE06, without phonons or spin–orbit coupling, but for the values that name the coupling", "program": "dft", "known_error": "In our tests on nine compounds of Pd, Pt or Ir without moments, none an oxide, fluoride or chloride, HSE06 missed the measured gap by 0.3 eV on average, either way."}, "notes": ["The change that spin–orbit coupling makes to the gap is from HSE06 made self-consistent with it."], "values": {"band_gap_eV": 0.52, "gap_type": "indirect", "valence_top_at": "Γ", "conduction_bottom_at": "X", "least_direct_gap_eV": 1.39, "least_direct_gap_at": "X", "band_gap_with_spin_orbit_eV": 0.49, "least_direct_gap_with_spin_orbit_eV": 1.06}, "structure": {"cell": {"a": 6.439}, "sites": [["Zr", "4a", 0, 0, 0], ["Pd", "4c", 0.25, 0.25, 0.25], ["Pb", "4b", 0.5, 0.5, 0.5]], "relaxed_in": "r²SCAN", "starting_structure": "a calculated one, made by putting other elements into a structure from the Materials Project or the Crystallography Open Database and relaxing it with the learned potential PET-OMat"}, "ground_state": {"method": "r²SCAN", "program": "dft", "energy_above_hull_meV_per_atom": 0, "band_gap_eV": 0.44, "band_gap_with_spin_orbit_eV": 0.42, "magnetic_order": "none"}, "run_times": {"this_property": ["HSE06 single point, 2 runs (3 atoms): 4 s (4×4×4 k-mesh) and 7 s (6×6×6 k-mesh) on 16 vCPUs (AMD EPYC).", "HSE06+SOC single point (3 atoms, 4×4×4 k-mesh): 13 s on 16 vCPUs (Intel Xeon).", "Together these used 6.4 vCPU-minutes."]}}